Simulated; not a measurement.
{"formula": "Sr2Pt2GaSn3", "space_group": "Cm", "property": "plasma frequency and Fermi velocity", "method": {"name": "r²SCAN", "program": "The DFT code and BoltzTraP2 26.3.1", "known_error": "In our tests on 28 metals, its plasma frequencies missed the measured ones by 13% in the median and were mostly too high, most of all in the magnets Fe and FeSn, at 1.7 and 2.6 times the measured."}, "notes": ["BoltzTraP2 interpolated the bands from 770 irreducible k-points. The sums over the Fermi surface are at 300 K, without spin–orbit coupling. The plasma frequency is Drude's, unscreened. All electrons are taken to have one mean free path λ, which isn't calculated. Correlations that make electrons heavier are left out."], "values": {"plasma_frequency_eV": 4.12, "rms_fermi_velocity_1e5_m_per_s": 6.72, "resistivity_times_mean_free_path_1e-16_ohm_m2": 20.4, "lowest_plasma_frequency_eV": 3.74, "highest_plasma_frequency_eV": 4.31, "resistivity_times_mean_free_path_along_best_axis_1e-16_ohm_m2": 18.8, "resistivity_times_mean_free_path_along_worst_axis_1e-16_ohm_m2": 24.0}, "structure": {"cell": {"a": 11.783, "b": 4.361, "c": 7.561, "beta": 89.99}, "sites": [["Sr", "2a", 0, 0, 0], ["Sr", "2a", 0.1216, 0, 0.4812], ["Pt", "2a", 0.2685, 0, 0.0116], ["Pt", "2a", 0.8405, 0, 0.4988], ["Ga", "2a", 0.7298, 0, 0.1963], ["Sn", "2a", 0.4, 0, 0.7038], ["Sn", "2a", 0.4078, 0, 0.2997], ["Sn", "2a", 0.7061, 0, 0.8053]], "relaxed_in": "r²SCAN", "starting_structure": "a calculated one from the Open Quantum Materials Database"}, "ground_state": {"method": "r²SCAN", "program": "dft", "energy_above_hull_meV_per_atom": 28, "magnetic_order": "none"}, "notes_on_the_results": {"notes": ["The plasma frequency is 4.31 eV along b, 4.29 along c and 3.74 along a, with a root mean square of 4.12. On their own k-mesh, these sums have 0.35 states per eV and atom at the Fermi level.", "The resistivity times λ is 18.8 × 10⁻¹⁶ Ω m² along c, 19.2 along b and 24.0 along a, with a harmonic mean of 20.4."]}, "run_times": {"this_property": ["r²SCAN single point with band energies, 5 runs (8 atoms, 240 k-points): from 14 s (bands at 112 k-points) to 33 s (bands at 770 k-points) on 16 vCPUs (AMD EPYC), summing to 2.2 min.", "BoltzTraP2, band interpolation and Boltzmann transport, 3 runs (8 atoms, 5 bands): from 8 s (112 irreducible k-points) to 10 s (770 irreducible k-points) on 4 vCPUs (AMD EPYC), summing to 27 s.", "Together these used 38 vCPU-minutes."]}}